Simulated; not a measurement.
{"formula": "CoNi6Pt5", "space_group": "Immm", "property": "plasma frequency and Fermi velocity", "method": {"name": "r²SCAN", "program": "The DFT code and BoltzTraP2 26.3.1", "known_error": "In our tests on 28 metals, its plasma frequencies missed the measured ones by 13% in the median and were mostly too high, most of all in the magnets Fe and FeSn, at 1.7 and 2.6 times the measured."}, "notes": ["The sums over the Fermi surface are at 300 K, without spin–orbit coupling. The plasma frequency is Drude's, unscreened. All electrons are taken to have one mean free path λ, which isn't calculated. Correlations that make electrons heavier are left out.", "These are the figures of the magnetic order that is given, and can change much with that order.", "The remaining notes are on the crystal's structure and ground state.", "r²SCAN puts the magnetic metals Cr, Fe and Co too low in energy beside many of their compounds, so one that has been made can seem unstable, most of all where that element is among its competing phases.", "r²SCAN can give a metal moments that are too large, or that the real one lacks, and can choose the wrong order."], "caution": "Some of these results are doubtful; see the notes after them.", "values": {"plasma_frequency_eV": 5.45, "rms_fermi_velocity_1e5_m_per_s": 3.48, "resistivity_times_mean_free_path_1e-16_ohm_m2": 7.6, "lowest_plasma_frequency_eV": 5.25, "highest_plasma_frequency_eV": 5.6, "resistivity_times_mean_free_path_along_best_axis_1e-16_ohm_m2": 7.42, "resistivity_times_mean_free_path_along_worst_axis_1e-16_ohm_m2": 7.95, "spin_polarisation_of_current_percent": 36}, "structure": {"cell": {"a": 3.761, "b": 7.208, "c": 11.299}, "sites": [["Co", "2a", 0, 0, 0], ["Ni", "4h", 0, 0.254, 0.5], ["Ni", "8l", 0, 0.2472, 0.1643], ["Pt", "2d", 0.5, 0, 0.5], ["Pt", "4i", 0, 0, 0.3322], ["Pt", "4j", 0.5, 0, 0.1594]], "relaxed_in": "r²SCAN", "starting_structure": "a calculated one from the Alexandria database"}, "ground_state": {"method": "r²SCAN", "program": "dft", "energy_above_hull_meV_per_atom": 17, "magnetic_order": "ferromagnetic"}, "notes_on_the_results": {"notes": ["The plasma frequency is 5.60 eV along a, 5.49 along c and 5.25 along b, with a root mean square of 5.45.", "The resistivity times λ is 7.42 × 10⁻¹⁶ Ω m² along a, 7.46 along c and 7.95 along b, with a harmonic mean of 7.60.", "The mean plasma frequency is 4.48 eV for the majority spin and 3.09 eV for the minority spin, which add in squares. In these sums the two spins have 0.20 and 0.99 states per eV and atom, with root-mean-square velocities of 7.00 and 2.17 × 10⁵ m/s. With one relaxation time, the current's spin polarisation is 36%, in favour of the majority spin.", "A check of the slopes at some points suggests that the interpolation makes the plasma frequency about 5% too low."]}, "run_times": {"this_property": ["r²SCAN single point with band energies, 64 runs (12 atoms, 675 k-points, spin-polarised): from 32 s (bands at 221 k-points) to 86 s (bands at 326 k-points) on 16 vCPUs, summing to 64 min.", "BoltzTraP2, band interpolation and Boltzmann transport, 4 runs (12 atoms, 20 bands): from 25 s (221 irreducible k-points) to 40 s (1,513 irreducible k-points) on 4 vCPUs (AMD EPYC), summing to 2.2 min.", "BoltzTraP2, band interpolation and Boltzmann transport, 2 runs (12 atoms, 21 bands): 88 s (4,246 irreducible k-points) and 13 min (12,423 irreducible k-points) on 32 vCPUs (Intel Xeon).", "Together these used 25 vCPU-hours."]}}